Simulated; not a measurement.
{"material": "amorphous P₀.₆Ho₀.₄O₂.₁ on GaN", "family": "amorphous insulators on GaN and silicon carbide", "design": {"channel": "GaN", "host": "P", "guest": "Ho", "share": 0.4, "nitrogen": 0}, "what": "one periodic stack of amorphous P₀.₆Ho₀.₄O₂.₁ and GaN(0001), with two interfaces", "formula": "Ga120Ho14H18N120O85P22", "method": "Quenched from the melt with the learned potential PET-MAD, and partly relaxed in r²SCAN (our DFT code) with the channel's inner planes held. The barriers use this stack's line-up, HSE06 edges for the channel, and dielectric-dependent PBE0 edges for the vibrating glass. The channel is two mirrored halves, whose backs are capped with hydrogen and face each other across a gap.", "check_against_measurements": {"summary": "Barriers for holes were compared with 18 photoemission values from three groups, mostly of simple oxides on GaN. A change of insulator within one group's values was 0.63 eV off, against 1.03 eV for predicting no change, but among the metal oxides alone it was hardly better than predicting no change. Barriers for electrons failed the same check (1.6 eV off, no better than no change), and oxynitrides, the interface's own dipole and the other properties are unchecked.", "properties": {"barrier for holes": {"bar": "missed, with an error in a change of 0.63 eV, where 0.5 was allowed and predicting no change gives 1.03", "least_change_taken_as_resolved": "0.65 eV"}}, "failed": {"barrier for electrons": "an error in a change of 1.63 eV, against a bar of 0.50 and 1.60 for predicting no change"}}, "known_limit": "Against 12 measured cases on GaN and SiC, ten of this method's conduction edges were within about 0.8 eV, as often high as low. MgO's was about 3 eV too low, and that of an oxide of Al and Ti 1.5 eV too high. So a change in the barrier for electrons between insulators was no better than predicting none. Where our DFT code holds a lanthanide's 4f shell in the core, it uses pslibrary's PAW files with an added f projector. That projector was set by agreement with VASP, so a repeat in VASP isn't wholly independent.", "caveats": ["The learned potential treated Ho as Y. DFT has Ho with its 4f shell in the core, so the edges leave out any 4f levels.", "By our own rule, a cell is partly crystallised if its cations' strongest Bragg peak is over half a perfect crystal's. Glassy ones have 0.15 to 0.4 of it, and some lie between.", "The hybrid's gaps of these glasses can miss those of real films by about 2 eV either way. Silica's is 9.9 eV against a measured 8.9 (Afanas'ev and Stesmans, 2000), and MgO's barriers on GaN are 2.3 eV for holes and 0.1 for electrons, against a measured 1.2 and 2.8 (Supardan and colleagues, 2019)."], "quench_ps": 13.8, "partly_crystallised": false, "strongest_bragg_peak_of_the_cations": 0.196, "barriers_ev": {"electrons": 3.263, "holes": 2.145}, "r2scan_gap_at_one_k_point_ev": 2.068, "largest_force_left_ev_angstrom": 0.042, "structure_from_learned_potential": {"lattice_angstrom": [[9.567, 5.524, 0.0], [-9.567, 5.524, 0.0], [0.0, 0.0, 49.09]], "sites_fractional": [["Ga", 0.0014, 0.4954, 0.5729], ["Ga", 0.1693, 0.8321, 0.5689], ["Ga", 0.003, 0.0009, 0.5692], ["Ga", 0.1698, 0.3362, 0.5731], ["Ga", 0.339, 0.6706, 0.5717], ["Ga", 0.3314, 0.1675, 0.5741], ["Ga", 0.5119, 0.4913, 0.5738], ["Ga", 0.6661, 0.8342, 0.5697], ["Ga", 0.4984, 0.003, 0.569], ["Ga", 0.66, 0.3487, 0.5734], ["Ga", 0.838, 0.6695, 0.5711], ["Ga", 0.8301, 0.1651, 0.5706], ["N", 0.1656, 0.6616, 0.5585], ["N", 0.3306, 0.0021, 0.5577], ["N", 0.1666, 0.1701, 0.5589], ["N", 0.3434, 0.5012, 0.5609], ["N", 0.5051, 0.8397, 0.5571], ["N", 0.4932, 0.3259, 0.5565], ["N", 0.6686, 0.6674, 0.5596], ["N", 0.8342, 0.0001, 0.558], ["N", 0.6684, 0.1779, 0.5599], ["N", 0.8372, 0.5018, 0.5599], ["N", 0.001, 0.8331, 0.5567], ["N", 0.9999, 0.3298, 0.5588], ["Ga", 0.1662, 0.6653, 0.5188], ["Ga", 0.3327, 0.0015, 0.5184], ["Ga", 0.1681, 0.1682, 0.5192], ["Ga", 0.3354, 0.4996, 0.52], ["Ga", 0.5003, 0.834, 0.5179], ["Ga", 0.4989, 0.332, 0.5182], ["Ga", 0.6663, 0.6658, 0.519], ["Ga", 0.8337, 0.0001, 0.5182], ["Ga", 0.6671, 0.1695, 0.5193], ["Ga", 0.8339, 0.4995, 0.5194], ["Ga", 0.9999, 0.8331, 0.5178], ["Ga", 0.0006, 0.333, 0.519], ["N", 0.0, 0.5, 0.5056], ["N", 0.1667, 0.8333, 0.5056], ["N", 0.0, 0.0, 0.5056], ["N", 0.1667, 0.3333, 0.5056], ["N", 0.3333, 0.6667, 0.5056], ["N", 0.3333, 0.1667, 0.5056], ["N", 0.5, 0.5, 0.5056], ["N", 0.6667, 0.8333, 0.5056], ["N", 0.5, 0.0, 0.5056], ["N", 0.6667, 0.3333, 0.5056], ["N", 0.8333, 0.6667, 0.5056], ["N", 0.8333, 0.1667, 0.5056], ["Ga", 0.0, 0.5, 0.4657], ["Ga", 0.1667, 0.8333, 0.4657], ["Ga", 0.0, 0.0, 0.4657], ["Ga", 0.1667, 0.3333, 0.4657], ["Ga", 0.3333, 0.6667, 0.4657], ["Ga", 0.3333, 0.1667, 0.4657], ["Ga", 0.5, 0.5, 0.4657], ["Ga", 0.6667, 0.8333, 0.4657], ["Ga", 0.5, 0.0, 0.4657], ["Ga", 0.6667, 0.3333, 0.4657], ["Ga", 0.8333, 0.6667, 0.4657], ["Ga", 0.8333, 0.1667, 0.4657], ["N", 0.1667, 0.6667, 0.4527], ["N", 0.3333, 1.0, 0.4527], ["N", 0.1667, 0.1667, 0.4527], ["N", 0.3333, 0.5, 0.4527], ["N", 0.5, 0.8333, 0.4527], ["N", 0.5, 0.3333, 0.4527], ["N", 0.6667, 0.6667, 0.4527], ["N", 0.8333, 1.0, 0.4527], ["N", 0.6667, 0.1667, 0.4527], ["N", 0.8333, 0.5, 0.4527], ["N", 0.0, 0.8333, 0.4527], ["N", 1.0, 0.3333, 0.4527], ["Ga", 0.1667, 0.6667, 0.4128], ["Ga", 0.3333, 1.0, 0.4128], ["Ga", 0.1667, 0.1667, 0.4128], ["Ga", 0.3333, 0.5, 0.4128], ["Ga", 0.5, 0.8333, 0.4128], ["Ga", 0.5, 0.3333, 0.4128], ["Ga", 0.6667, 0.6667, 0.4128], ["Ga", 0.8333, 1.0, 0.4128], ["Ga", 0.6667, 0.1667, 0.4128], ["Ga", 0.8333, 0.5, 0.4128], ["Ga", 0.0, 0.8333, 0.4128], ["Ga", 1.0, 0.3333, 0.4128], ["N", 0.0, 0.5, 0.3998], ["N", 0.1667, 0.8333, 0.3998], ["N", 0.0, 0.0, 0.3998], ["N", 0.1667, 0.3333, 0.3998], ["N", 0.3333, 0.6667, 0.3998], ["N", 0.3333, 0.1667, 0.3998], ["N", 0.5, 0.5, 0.3998], ["N", 0.6667, 0.8333, 0.3998], ["N", 0.5, 0.0, 0.3998], ["N", 0.6667, 0.3333, 0.3998], ["N", 0.8333, 0.6667, 0.3998], ["N", 0.8333, 0.1667, 0.3998], ["Ga", 0.0, 0.5, 0.3599], ["Ga", 0.1667, 0.8333, 0.3599], ["Ga", 0.0, 0.0, 0.3599], ["Ga", 0.1667, 0.3333, 0.3599], ["Ga", 0.3333, 0.6667, 0.3599], ["Ga", 0.3333, 0.1667, 0.3599], ["Ga", 0.5, 0.5, 0.3599], ["Ga", 0.6667, 0.8333, 0.3599], ["Ga", 0.5, 0.0, 0.3599], ["Ga", 0.6667, 0.3333, 0.3599], ["Ga", 0.8333, 0.6667, 0.3599], ["Ga", 0.8333, 0.1667, 0.3599], ["N", 0.1667, 0.6667, 0.3469], ["N", 0.3333, 1.0, 0.3469], ["N", 0.1667, 0.1667, 0.3469], ["N", 0.3333, 0.5, 0.3469], ["N", 0.5, 0.8333, 0.3469], ["N", 0.5, 0.3333, 0.3469], ["N", 0.6667, 0.6667, 0.3469], ["N", 0.8333, 1.0, 0.3469], ["N", 0.6667, 0.1667, 0.3469], ["N", 0.8333, 0.5, 0.3469], ["N", 0.0, 0.8333, 0.3469], ["N", 1.0, 0.3333, 0.3469], ["H", 0.3333, 1.0, 0.3261], ["H", 0.1667, 0.1667, 0.3261], ["H", 0.3333, 0.5, 0.3261], ["H", 0.5, 0.8333, 0.3261], ["H", 0.6667, 0.6667, 0.3261], ["H", 0.6667, 0.1667, 0.3261], ["H", 0.8333, 0.5, 0.3261], ["H", 0.0, 0.8333, 0.3261], ["H", 1.0, 0.3333, 0.3261], ["Ga", 0.0005, 0.495, 0.0006], ["Ga", 0.1682, 0.834, 0.0012], ["Ga", 0.9968, 0.0009, 0.001], ["Ga", 0.1656, 0.3303, 0.0006], ["Ga", 0.3262, 0.6596, 0.0007], ["Ga", 0.3318, 0.1644, 0.9985], ["Ga", 0.4986, 0.4952, 0.0009], ["Ga", 0.66, 0.8239, 0.0006], ["Ga", 0.5004, 0.0005, 0.0011], ["Ga", 0.6659, 0.3281, 0.0008], ["Ga", 0.8456, 0.6709, 0.9986], ["Ga", 0.8287, 0.1611, 0.0009], ["N", 0.1636, 0.6645, 0.0138], ["N", 0.334, 0.9996, 0.0131], ["N", 0.1654, 0.1661, 0.0136], ["N", 0.3331, 0.4967, 0.0136], ["N", 0.4948, 0.8276, 0.0121], ["N", 0.5003, 0.3309, 0.0127], ["N", 0.6716, 0.6622, 0.012], ["N", 0.8235, 0.992, 0.0135], ["N", 0.6657, 0.1643, 0.0151], ["N", 0.8345, 0.4996, 0.0116], ["N", 0.0023, 0.8362, 0.0136], ["N", 0.9973, 0.327, 0.0134], ["Ga", 0.1663, 0.6666, 0.0532], ["Ga", 0.3335, 0.0006, 0.0528], ["Ga", 0.1669, 0.1669, 0.0529], ["Ga", 0.3331, 0.4992, 0.0532], ["Ga", 0.4994, 0.8328, 0.0527], ["Ga", 0.4997, 0.3324, 0.0526], ["Ga", 0.6681, 0.6661, 0.0525], ["Ga", 0.8321, 0.9992, 0.0531], ["Ga", 0.6668, 0.1665, 0.0537], ["Ga", 0.8336, 0.5003, 0.0523], ["Ga", 0.0003, 0.8338, 0.0531], ["Ga", 0.9997, 0.3322, 0.053], ["N", 0.0, 0.5, 0.0659], ["N", 0.1667, 0.8333, 0.0659], ["N", 0.0, 0.0, 0.0659], ["N", 0.1667, 0.3333, 0.0659], ["N", 0.3333, 0.6667, 0.0659], ["N", 0.3333, 0.1667, 0.0659], ["N", 0.5, 0.5, 0.0659], ["N", 0.6667, 0.8333, 0.0659], ["N", 0.5, 0.0, 0.0659], ["N", 0.6667, 0.3333, 0.0659], ["N", 0.8333, 0.6667, 0.0659], ["N", 0.8333, 0.1667, 0.0659], ["Ga", 0.0, 0.5, 0.1058], ["Ga", 0.1667, 0.8333, 0.1058], ["Ga", 0.0, 0.0, 0.1058], ["Ga", 0.1667, 0.3333, 0.1058], ["Ga", 0.3333, 0.6667, 0.1058], ["Ga", 0.3333, 0.1667, 0.1058], ["Ga", 0.5, 0.5, 0.1058], ["Ga", 0.6667, 0.8333, 0.1058], ["Ga", 0.5, 0.0, 0.1058], ["Ga", 0.6667, 0.3333, 0.1058], ["Ga", 0.8333, 0.6667, 0.1058], ["Ga", 0.8333, 0.1667, 0.1058], ["N", 0.1667, 0.6667, 0.1189], ["N", 0.3333, 1.0, 0.1189], ["N", 0.1667, 0.1667, 0.1189], ["N", 0.3333, 0.5, 0.1189], ["N", 0.5, 0.8333, 0.1189], ["N", 0.5, 0.3333, 0.1189], ["N", 0.6667, 0.6667, 0.1189], ["N", 0.8333, 1.0, 0.1189], ["N", 0.6667, 0.1667, 0.1189], ["N", 0.8333, 0.5, 0.1189], ["N", 0.0, 0.8333, 0.1189], ["N", 1.0, 0.3333, 0.1189], ["Ga", 0.1667, 0.6667, 0.1587], ["Ga", 0.3333, 1.0, 0.1587], ["Ga", 0.1667, 0.1667, 0.1587], ["Ga", 0.3333, 0.5, 0.1587], ["Ga", 0.5, 0.8333, 0.1587], ["Ga", 0.5, 0.3333, 0.1587], ["Ga", 0.6667, 0.6667, 0.1587], ["Ga", 0.8333, 1.0, 0.1587], ["Ga", 0.6667, 0.1667, 0.1587], ["Ga", 0.8333, 0.5, 0.1587], ["Ga", 0.0, 0.8333, 0.1587], ["Ga", 1.0, 0.3333, 0.1587], ["N", 0.0, 0.5, 0.1718], ["N", 0.1667, 0.8333, 0.1718], ["N", 0.0, 0.0, 0.1718], ["N", 0.1667, 0.3333, 0.1718], ["N", 0.3333, 0.6667, 0.1718], ["N", 0.3333, 0.1667, 0.1718], ["N", 0.5, 0.5, 0.1718], ["N", 0.6667, 0.8333, 0.1718], ["N", 0.5, 0.0, 0.1718], ["N", 0.6667, 0.3333, 0.1718], ["N", 0.8333, 0.6667, 0.1718], ["N", 0.8333, 0.1667, 0.1718], ["Ga", 0.0, 0.5, 0.2116], ["Ga", 0.1667, 0.8333, 0.2116], ["Ga", 0.0, 0.0, 0.2116], ["Ga", 0.1667, 0.3333, 0.2116], ["Ga", 0.3333, 0.6667, 0.2116], ["Ga", 0.3333, 0.1667, 0.2116], ["Ga", 0.5, 0.5, 0.2116], ["Ga", 0.6667, 0.8333, 0.2116], ["Ga", 0.5, 0.0, 0.2116], ["Ga", 0.6667, 0.3333, 0.2116], ["Ga", 0.8333, 0.6667, 0.2116], ["Ga", 0.8333, 0.1667, 0.2116], ["N", 0.1667, 0.6667, 0.2247], ["N", 0.3333, 1.0, 0.2247], ["N", 0.1667, 0.1667, 0.2247], ["N", 0.3333, 0.5, 0.2247], ["N", 0.5, 0.8333, 0.2247], ["N", 0.5, 0.3333, 0.2247], ["N", 0.6667, 0.6667, 0.2247], ["N", 0.8333, 1.0, 0.2247], ["N", 0.6667, 0.1667, 0.2247], ["N", 0.8333, 0.5, 0.2247], ["N", 0.0, 0.8333, 0.2247], ["N", 1.0, 0.3333, 0.2247], ["H", 0.3333, 1.0, 0.2454], ["H", 0.1667, 0.1667, 0.2454], ["H", 0.3333, 0.5, 0.2454], ["H", 0.5, 0.8333, 0.2454], ["H", 0.6667, 0.6667, 0.2454], ["H", 0.6667, 0.1667, 0.2454], ["H", 0.8333, 0.5, 0.2454], ["H", 0.0, 0.8333, 0.2454], ["H", 1.0, 0.3333, 0.2454], ["O", 0.557, 0.1807, 0.6458], ["O", 0.7248, 0.092, 0.7525], ["O", 0.7464, 0.8783, 0.7586], ["P", 0.0696, 0.4053, 0.6288], ["O", 0.0468, 0.6767, 0.9229], ["O", 0.0416, 0.4672, 0.8611], ["O", 0.8848, 0.7186, 0.609], ["P", 0.6633, 0.1609, 0.9531], ["O", 0.7496, 0.7338, 0.6858], ["P", 0.4939, 0.0346, 0.6354], ["O", 0.015, 0.9799, 0.6069], ["O", 0.9059, 0.716, 0.961], ["Ho", 0.8333, 0.8726, 0.934], ["Ho", 0.8549, 0.2418, 0.7834], ["O", 0.1614, 0.3523, 0.9614], ["O", 0.9182, 0.8796, 0.7949], ["O", 0.9608, 0.3889, 0.7469], ["Ho", 0.059, 0.0763, 0.821], ["O", 0.1681, 0.2307, 0.788], ["P", 0.263, 0.7513, 0.8193], ["O", 0.7883, 0.9876, 0.7123], ["O", 0.8414, 0.2585, 0.7027], ["O", 0.3595, 0.8947, 0.7066], ["Ho", 0.5701, 0.037, 0.8868], ["O", 0.3202, 0.9092, 0.8275], ["P", 0.6981, 0.1743, 0.8371], ["O", 0.2883, 0.6166, 0.964], ["O", 0.9722, 0.0208, 0.9653], ["O", 0.6215, 0.4565, 0.6018], ["O", 0.1608, 0.495, 0.9208], ["O", 0.0039, 0.6539, 0.7478], ["P", 0.5076, 0.7384, 0.8974], ["O", 0.1652, 0.5259, 0.6475], ["Ho", 0.4687, 0.6639, 0.8272], ["O", 0.6685, 0.1984, 0.808], ["O", 0.6319, 0.7719, 0.9618], ["O", 0.9307, 0.065, 0.9129], ["O", 0.0388, 0.7691, 0.702], ["O", 0.1136, 0.1008, 0.6864], ["O", 0.9751, 0.2804, 0.6466], ["O", 0.3421, 0.2143, 0.6094], ["O", 0.3119, 0.1728, 0.9629], ["O", 0.0525, 0.9031, 0.928], ["O", 0.1048, 0.2875, 0.8403], ["O", 0.1184, 0.6852, 0.8072], ["P", 0.1586, 0.4893, 0.9513], ["P", 0.2199, 0.3859, 0.7883], ["Ho", 0.1523, 0.6004, 0.7677], ["O", 0.3384, 0.4648, 0.8089], ["O", 0.6634, 0.7911, 0.8056], ["O", 0.6474, 0.8678, 0.9042], ["P", 0.0059, 0.1234, 0.8858], ["O", 0.0964, 0.3717, 0.7071], ["Ho", 0.3837, 0.6748, 0.6441], ["O", 0.6612, 0.1596, 0.9226], ["O", 0.6853, 0.6409, 0.9277], ["O", 0.1601, 0.1999, 0.8929], ["O", 0.3991, 0.787, 0.8961], ["O", 0.9485, 0.2308, 0.8799], ["O", 0.3786, 0.0272, 0.8739], ["O", 0.5067, 0.5733, 0.6382], ["Ho", 0.2113, 0.9312, 0.678], ["P", 0.5673, 0.6309, 0.9443], ["O", 0.6797, 0.8441, 0.6093], ["O", 0.2105, 0.0441, 0.8415], ["P", 0.0038, 0.3226, 0.8532], ["O", 0.671, 0.2962, 0.964], ["O", 0.356, 0.1601, 0.6802], ["O", 0.1496, 0.8453, 0.6063], ["O", 0.8162, 0.9713, 0.6487], ["Ho", 0.4694, 0.3388, 0.6409], ["O", 0.7904, 0.1092, 0.6079], ["P", 0.9609, 0.6398, 0.7185], ["O", 0.46, 0.6334, 0.9232], ["P", 0.686, 0.5854, 0.6963], ["O", 0.2881, 0.6838, 0.8446], ["O", 0.8721, 0.2601, 0.8332], ["O", 0.4296, 0.7139, 0.6912], ["O", 0.9832, 0.4496, 0.6101], ["O", 0.1687, 0.8267, 0.9636], ["O", 0.0258, 0.4804, 0.9637], ["Ho", 0.1528, 0.1513, 0.9382], ["O", 0.2711, 0.4622, 0.7607], ["O", 0.7977, 0.5774, 0.7169], ["O", 0.5587, 0.5383, 0.714], ["O", 0.5441, 0.865, 0.7329], ["O", 0.2879, 0.2618, 0.7213], ["P", 0.9666, 0.3782, 0.7155], ["O", 0.3597, 0.7441, 0.7973], ["P", 0.0267, 0.8553, 0.6177], ["P", 0.4046, 0.7925, 0.7143], ["O", 0.0282, 0.8538, 0.6485], ["O", 0.791, 0.1509, 0.9638], ["O", 0.5971, 0.9683, 0.6415], ["O", 0.9866, 0.5239, 0.7044], ["O", 0.9575, 0.0206, 0.8625], ["O", 0.4792, 0.0295, 0.6049], ["P", 0.7301, 0.9816, 0.6258], ["O", 0.6504, 0.023, 0.845], ["O", 0.5287, 0.0299, 0.964], ["O", 0.3634, 0.9222, 0.6499], ["O", 0.0909, 0.408, 0.7941], ["O", 0.1604, 0.3674, 0.6101], ["P", 0.2586, 0.9517, 0.8542], ["O", 0.5072, 0.6606, 0.872], ["O", 0.8449, 0.0505, 0.7985], ["O", 0.3598, 0.724, 0.6059], ["O", 0.3005, 0.675, 0.7331], ["O", 0.6673, 0.2391, 0.8611], ["O", 0.1458, 0.8153, 0.8663], ["Ho", 0.1605, 0.6471, 0.8884], ["P", 0.2664, 0.2203, 0.6915], ["P", 0.7065, 0.9651, 0.7377], ["O", 0.3094, 0.3552, 0.6748], ["Ho", 0.7232, 0.6901, 0.6416], ["O", 0.6662, 0.4943, 0.671], ["P", 0.7924, 0.8962, 0.7903], ["Ho", 0.3361, 0.4812, 0.7167], ["O", 0.4888, 0.5056, 0.9627], ["P", 0.0462, 0.7777, 0.9434], ["Ho", 0.935, 0.1409, 0.6806]]}, "structure_after_r2scan": {"lattice_angstrom": [[9.567, 5.524, 0.0], [-9.567, 5.524, 0.0], [0.0, 0.0, 49.09]], "sites_fractional": [["Ga", 0.001, 0.4956, 0.5719], ["Ga", 0.17, 0.8331, 0.5691], ["Ga", 0.0043, 0.0009, 0.5693], ["Ga", 0.1718, 0.3386, 0.5738], ["Ga", 0.3419, 0.6703, 0.5741], ["Ga", 0.3347, 0.1725, 0.5735], ["Ga", 0.5137, 0.4894, 0.5739], ["Ga", 0.6662, 0.834, 0.5706], ["Ga", 0.4998, 0.0054, 0.5685], ["Ga", 0.6645, 0.3476, 0.5722], ["Ga", 0.8363, 0.6671, 0.5721], ["Ga", 0.8317, 0.1651, 0.5703], ["N", 0.1698, 0.6632, 0.5595], ["N", 0.3311, 0.0037, 0.5577], ["N", 0.1671, 0.1715, 0.5591], ["N", 0.3445, 0.5011, 0.5611], ["N", 0.5043, 0.8391, 0.558], ["N", 0.4969, 0.3271, 0.5558], ["N", 0.6693, 0.668, 0.56], ["N", 0.8347, 0.9991, 0.5582], ["N", 0.6701, 0.1773, 0.5594], ["N", 0.8399, 0.5042, 0.559], ["N", 0.0006, 0.8319, 0.5571], ["N", 0.0016, 0.3299, 0.5587], ["Ga", 0.1673, 0.6656, 0.5193], ["Ga", 0.3326, 0.0018, 0.5184], ["Ga", 0.1681, 0.1688, 0.5193], ["Ga", 0.3356, 0.4999, 0.5204], ["Ga", 0.4999, 0.8333, 0.5185], ["Ga", 0.4991, 0.3324, 0.5178], ["Ga", 0.6664, 0.6659, 0.5193], ["Ga", 0.8336, 0.9997, 0.5184], ["Ga", 0.6674, 0.1696, 0.519], ["Ga", 0.8343, 0.5005, 0.519], ["Ga", 0.9996, 0.8327, 0.5181], ["Ga", 0.001, 0.3329, 0.519], ["N", 0.0, 0.5, 0.5056], ["N", 0.1667, 0.8333, 0.5056], ["N", 0.0, 0.0, 0.5056], ["N", 0.1667, 0.3333, 0.5056], ["N", 0.3333, 0.6667, 0.5056], ["N", 0.3333, 0.1667, 0.5056], ["N", 0.5, 0.5, 0.5056], ["N", 0.6667, 0.8333, 0.5056], ["N", 0.5, 0.0, 0.5056], ["N", 0.6667, 0.3333, 0.5056], ["N", 0.8333, 0.6667, 0.5056], ["N", 0.8333, 0.1667, 0.5056], ["Ga", 0.0, 0.5, 0.4657], ["Ga", 0.1667, 0.8333, 0.4657], ["Ga", 0.0, 0.0, 0.4657], ["Ga", 0.1667, 0.3333, 0.4657], ["Ga", 0.3333, 0.6667, 0.4657], ["Ga", 0.3333, 0.1667, 0.4657], ["Ga", 0.5, 0.5, 0.4657], ["Ga", 0.6667, 0.8333, 0.4657], ["Ga", 0.5, 0.0, 0.4657], ["Ga", 0.6667, 0.3333, 0.4657], ["Ga", 0.8333, 0.6667, 0.4657], ["Ga", 0.8333, 0.1667, 0.4657], ["N", 0.1667, 0.6667, 0.4527], ["N", 0.3333, 1.0, 0.4527], ["N", 0.1667, 0.1667, 0.4527], ["N", 0.3333, 0.5, 0.4527], ["N", 0.5, 0.8333, 0.4527], ["N", 0.5, 0.3333, 0.4527], ["N", 0.6667, 0.6667, 0.4527], ["N", 0.8333, 1.0, 0.4527], ["N", 0.6667, 0.1667, 0.4527], ["N", 0.8333, 0.5, 0.4527], ["N", 0.0, 0.8333, 0.4527], ["N", 1.0, 0.3333, 0.4527], ["Ga", 0.1667, 0.6667, 0.4128], ["Ga", 0.3333, 1.0, 0.4128], ["Ga", 0.1667, 0.1667, 0.4128], ["Ga", 0.3333, 0.5, 0.4128], ["Ga", 0.5, 0.8333, 0.4128], ["Ga", 0.5, 0.3333, 0.4128], ["Ga", 0.6667, 0.6667, 0.4128], ["Ga", 0.8333, 1.0, 0.4128], ["Ga", 0.6667, 0.1667, 0.4128], ["Ga", 0.8333, 0.5, 0.4128], ["Ga", 0.0, 0.8333, 0.4128], ["Ga", 1.0, 0.3333, 0.4128], ["N", 0.0, 0.5, 0.3998], ["N", 0.1667, 0.8333, 0.3998], ["N", 0.0, 0.0, 0.3998], ["N", 0.1667, 0.3333, 0.3998], ["N", 0.3333, 0.6667, 0.3998], ["N", 0.3333, 0.1667, 0.3998], ["N", 0.5, 0.5, 0.3998], ["N", 0.6667, 0.8333, 0.3998], ["N", 0.5, 0.0, 0.3998], ["N", 0.6667, 0.3333, 0.3998], ["N", 0.8333, 0.6667, 0.3998], ["N", 0.8333, 0.1667, 0.3998], ["Ga", 0.0, 0.5, 0.3599], ["Ga", 0.1667, 0.8333, 0.3599], ["Ga", 0.0, 0.0, 0.3599], ["Ga", 0.1667, 0.3333, 0.3599], ["Ga", 0.3333, 0.6667, 0.3599], ["Ga", 0.3333, 0.1667, 0.3599], ["Ga", 0.5, 0.5, 0.3599], ["Ga", 0.6667, 0.8333, 0.3599], ["Ga", 0.5, 0.0, 0.3599], ["Ga", 0.6667, 0.3333, 0.3599], ["Ga", 0.8333, 0.6667, 0.3599], ["Ga", 0.8333, 0.1667, 0.3599], ["N", 0.1667, 0.6667, 0.3469], ["N", 0.3333, 1.0, 0.3469], ["N", 0.1667, 0.1667, 0.3469], ["N", 0.3333, 0.5, 0.3469], ["N", 0.5, 0.8333, 0.3469], ["N", 0.5, 0.3333, 0.3469], ["N", 0.6667, 0.6667, 0.3469], ["N", 0.8333, 1.0, 0.3469], ["N", 0.6667, 0.1667, 0.3469], ["N", 0.8333, 0.5, 0.3469], ["N", 0.0, 0.8333, 0.3469], ["N", 1.0, 0.3333, 0.3469], ["H", 0.3333, 1.0, 0.3261], ["H", 0.1667, 0.1667, 0.3261], ["H", 0.3333, 0.5, 0.3261], ["H", 0.5, 0.8333, 0.3261], ["H", 0.6667, 0.6667, 0.3261], ["H", 0.6667, 0.1667, 0.3261], ["H", 0.8333, 0.5, 0.3261], ["H", 0.0, 0.8333, 0.3261], ["H", 1.0, 0.3333, 0.3261], ["Ga", 0.9998, 0.4967, 0.0004], ["Ga", 0.1672, 0.8357, 0.0009], ["Ga", 0.9962, 0.0031, 0.0007], ["Ga", 0.1649, 0.3321, 0.0002], ["Ga", 0.3255, 0.6614, 0.0006], ["Ga", 0.3302, 0.1659, 0.9978], ["Ga", 0.4983, 0.4973, 0.0004], ["Ga", 0.6599, 0.8261, 0.0005], ["Ga", 0.4999, 0.0024, 0.0007], ["Ga", 0.6654, 0.33, 0.0005], ["Ga", 0.8447, 0.6732, 0.9985], ["Ga", 0.828, 0.1626, 0.0004], ["N", 0.163, 0.6664, 0.0137], ["N", 0.3335, 0.0015, 0.0128], ["N", 0.1647, 0.1681, 0.0134], ["N", 0.3328, 0.4983, 0.0134], ["N", 0.4945, 0.8294, 0.0119], ["N", 0.4995, 0.3326, 0.0123], ["N", 0.6709, 0.6641, 0.0119], ["N", 0.823, 0.994, 0.0134], ["N", 0.6655, 0.1662, 0.0149], ["N", 0.8342, 0.5016, 0.0114], ["N", 0.0018, 0.8382, 0.0135], ["N", 0.9967, 0.3285, 0.0132], ["Ga", 0.1662, 0.6669, 0.0531], ["Ga", 0.3334, 0.0009, 0.0526], ["Ga", 0.1668, 0.1672, 0.0527], ["Ga", 0.3329, 0.4993, 0.053], ["Ga", 0.4992, 0.8331, 0.0526], ["Ga", 0.4994, 0.3325, 0.0524], ["Ga", 0.6679, 0.6662, 0.0524], ["Ga", 0.832, 0.9996, 0.0529], ["Ga", 0.6668, 0.1667, 0.0536], ["Ga", 0.8335, 0.5005, 0.0523], ["Ga", 0.0002, 0.8342, 0.053], ["Ga", 0.9996, 0.3322, 0.0529], ["N", 0.0, 0.5, 0.0659], ["N", 0.1667, 0.8333, 0.0659], ["N", 0.0, 0.0, 0.0659], ["N", 0.1667, 0.3333, 0.0659], ["N", 0.3333, 0.6667, 0.0659], ["N", 0.3333, 0.1667, 0.0659], ["N", 0.5, 0.5, 0.0659], ["N", 0.6667, 0.8333, 0.0659], ["N", 0.5, 0.0, 0.0659], ["N", 0.6667, 0.3333, 0.0659], ["N", 0.8333, 0.6667, 0.0659], ["N", 0.8333, 0.1667, 0.0659], ["Ga", 0.0, 0.5, 0.1058], ["Ga", 0.1667, 0.8333, 0.1058], ["Ga", 0.0, 0.0, 0.1058], ["Ga", 0.1667, 0.3333, 0.1058], ["Ga", 0.3333, 0.6667, 0.1058], ["Ga", 0.3333, 0.1667, 0.1058], ["Ga", 0.5, 0.5, 0.1058], ["Ga", 0.6667, 0.8333, 0.1058], ["Ga", 0.5, 0.0, 0.1058], ["Ga", 0.6667, 0.3333, 0.1058], ["Ga", 0.8333, 0.6667, 0.1058], ["Ga", 0.8333, 0.1667, 0.1058], ["N", 0.1667, 0.6667, 0.1189], ["N", 0.3333, 1.0, 0.1189], ["N", 0.1667, 0.1667, 0.1189], ["N", 0.3333, 0.5, 0.1189], ["N", 0.5, 0.8333, 0.1189], ["N", 0.5, 0.3333, 0.1189], ["N", 0.6667, 0.6667, 0.1189], ["N", 0.8333, 1.0, 0.1189], ["N", 0.6667, 0.1667, 0.1189], ["N", 0.8333, 0.5, 0.1189], ["N", 0.0, 0.8333, 0.1189], ["N", 1.0, 0.3333, 0.1189], ["Ga", 0.1667, 0.6667, 0.1587], ["Ga", 0.3333, 1.0, 0.1587], ["Ga", 0.1667, 0.1667, 0.1587], ["Ga", 0.3333, 0.5, 0.1587], ["Ga", 0.5, 0.8333, 0.1587], ["Ga", 0.5, 0.3333, 0.1587], ["Ga", 0.6667, 0.6667, 0.1587], ["Ga", 0.8333, 1.0, 0.1587], ["Ga", 0.6667, 0.1667, 0.1587], ["Ga", 0.8333, 0.5, 0.1587], ["Ga", 0.0, 0.8333, 0.1587], ["Ga", 1.0, 0.3333, 0.1587], ["N", 0.0, 0.5, 0.1718], ["N", 0.1667, 0.8333, 0.1718], ["N", 0.0, 0.0, 0.1718], ["N", 0.1667, 0.3333, 0.1718], ["N", 0.3333, 0.6667, 0.1718], ["N", 0.3333, 0.1667, 0.1718], ["N", 0.5, 0.5, 0.1718], ["N", 0.6667, 0.8333, 0.1718], ["N", 0.5, 0.0, 0.1718], ["N", 0.6667, 0.3333, 0.1718], ["N", 0.8333, 0.6667, 0.1718], ["N", 0.8333, 0.1667, 0.1718], ["Ga", 0.0, 0.5, 0.2116], ["Ga", 0.1667, 0.8333, 0.2116], ["Ga", 0.0, 0.0, 0.2116], ["Ga", 0.1667, 0.3333, 0.2116], ["Ga", 0.3333, 0.6667, 0.2116], ["Ga", 0.3333, 0.1667, 0.2116], ["Ga", 0.5, 0.5, 0.2116], ["Ga", 0.6667, 0.8333, 0.2116], ["Ga", 0.5, 0.0, 0.2116], ["Ga", 0.6667, 0.3333, 0.2116], ["Ga", 0.8333, 0.6667, 0.2116], ["Ga", 0.8333, 0.1667, 0.2116], ["N", 0.1667, 0.6667, 0.2247], ["N", 0.3333, 1.0, 0.2247], ["N", 0.1667, 0.1667, 0.2247], ["N", 0.3333, 0.5, 0.2247], ["N", 0.5, 0.8333, 0.2247], ["N", 0.5, 0.3333, 0.2247], ["N", 0.6667, 0.6667, 0.2247], ["N", 0.8333, 1.0, 0.2247], ["N", 0.6667, 0.1667, 0.2247], ["N", 0.8333, 0.5, 0.2247], ["N", 0.0, 0.8333, 0.2247], ["N", 1.0, 0.3333, 0.2247], ["H", 0.3333, 1.0, 0.2454], ["H", 0.1667, 0.1667, 0.2454], ["H", 0.3333, 0.5, 0.2454], ["H", 0.5, 0.8333, 0.2454], ["H", 0.6667, 0.6667, 0.2454], ["H", 0.6667, 0.1667, 0.2454], ["H", 0.8333, 0.5, 0.2454], ["H", 0.0, 0.8333, 0.2454], ["H", 1.0, 0.3333, 0.2454], ["O", 0.5778, 0.1969, 0.641], ["O", 0.7186, 0.103, 0.7518], ["O", 0.7385, 0.8887, 0.7587], ["P", 0.0533, 0.4062, 0.6283], ["O", 0.0447, 0.6838, 0.9226], ["O", 0.0363, 0.4747, 0.8618], ["O", 0.8846, 0.7241, 0.6103], ["P", 0.661, 0.1636, 0.9527], ["O", 0.7506, 0.752, 0.6883], ["P", 0.5004, 0.0438, 0.6345], ["O", 0.0238, 0.9847, 0.6069], ["O", 0.9023, 0.7217, 0.9606], ["Ho", 0.8315, 0.8796, 0.9339], ["Ho", 0.8466, 0.253, 0.7829], ["O", 0.1594, 0.3559, 0.9609], ["O", 0.9095, 0.8916, 0.7955], ["O", 0.9594, 0.4034, 0.7466], ["Ho", 0.0507, 0.0827, 0.8217], ["O", 0.1694, 0.2352, 0.7894], ["P", 0.2546, 0.7525, 0.8196], ["O", 0.8077, 0.0111, 0.7138], ["O", 0.8533, 0.2801, 0.7012], ["O", 0.3536, 0.8945, 0.7048], ["Ho", 0.5634, 0.044, 0.8863], ["O", 0.3055, 0.9097, 0.827], ["P", 0.6902, 0.1831, 0.837], ["O", 0.2867, 0.6202, 0.9639], ["O", 0.97, 0.026, 0.9652], ["O", 0.6353, 0.4544, 0.6], ["O", 0.1596, 0.5016, 0.9206], ["O", 0.0241, 0.6775, 0.748], ["P", 0.5038, 0.7477, 0.8976], ["O", 0.1369, 0.5264, 0.6476], ["Ho", 0.4637, 0.6714, 0.8275], ["O", 0.6614, 0.206, 0.8078], ["O", 0.6331, 0.7787, 0.9616], ["O", 0.9239, 0.0711, 0.9133], ["O", 0.0476, 0.7922, 0.7022], ["O", 0.1214, 0.1311, 0.6816], ["O", 0.9627, 0.2752, 0.6448], ["O", 0.3545, 0.2368, 0.608], ["O", 0.3056, 0.1752, 0.9625], ["O", 0.0482, 0.9089, 0.9277], ["O", 0.0934, 0.2925, 0.8404], ["O", 0.1109, 0.6805, 0.8071], ["P", 0.157, 0.4936, 0.9511], ["P", 0.2155, 0.3891, 0.7892], ["Ho", 0.1557, 0.6057, 0.7678], ["O", 0.3316, 0.4732, 0.81], ["O", 0.6543, 0.8063, 0.8056], ["O", 0.643, 0.8778, 0.9041], ["P", 0.9974, 0.1308, 0.8861], ["O", 0.1078, 0.3968, 0.708], ["Ho", 0.3595, 0.6064, 0.6454], ["O", 0.6576, 0.1625, 0.9221], ["O", 0.6843, 0.6502, 0.9267], ["O", 0.1515, 0.209, 0.8932], ["O", 0.3935, 0.7941, 0.8965], ["O", 0.937, 0.2358, 0.8801], ["O", 0.372, 0.0288, 0.8731], ["O", 0.5309, 0.5718, 0.636], ["Ho", 0.2196, 0.9547, 0.6778], ["P", 0.5675, 0.6386, 0.9439], ["O", 0.6835, 0.8483, 0.6101], ["O", 0.198, 0.0445, 0.8419], ["P", 0.9944, 0.3293, 0.8536], ["O", 0.669, 0.2991, 0.9636], ["O", 0.3626, 0.1908, 0.6748], ["O", 0.149, 0.8415, 0.6066], ["O", 0.8169, 0.977, 0.6494], ["Ho", 0.501, 0.353, 0.6381], ["O", 0.7879, 0.1094, 0.6074], ["P", 0.9737, 0.6637, 0.7192], ["O", 0.4589, 0.6422, 0.9233], ["P", 0.6956, 0.6033, 0.6983], ["O", 0.2833, 0.6898, 0.8452], ["O", 0.8641, 0.2728, 0.8334], ["O", 0.4146, 0.7062, 0.6897], ["O", 0.9649, 0.4408, 0.6085], ["O", 0.1651, 0.833, 0.9634], ["O", 0.0241, 0.4845, 0.9634], ["Ho", 0.1471, 0.156, 0.938], ["O", 0.2696, 0.4644, 0.7614], ["O", 0.8102, 0.6032, 0.7193], ["O", 0.5643, 0.5476, 0.7152], ["O", 0.5549, 0.881, 0.727], ["O", 0.2947, 0.278, 0.7173], ["P", 0.9744, 0.3988, 0.7153], ["O", 0.3541, 0.7482, 0.7978], ["P", 0.0306, 0.8583, 0.6181], ["P", 0.4039, 0.7967, 0.7125], ["O", 0.0348, 0.8621, 0.649], ["O", 0.7889, 0.1538, 0.9633], ["O", 0.601, 0.9786, 0.6422], ["O", 0.9928, 0.5448, 0.7045], ["O", 0.9494, 0.0285, 0.8629], ["O", 0.4717, 0.015, 0.6046], ["P", 0.7293, 0.9858, 0.6263], ["O", 0.6453, 0.0325, 0.8451], ["O", 0.5265, 0.0328, 0.9636], ["O", 0.3693, 0.9537, 0.6507], ["O", 0.0836, 0.4078, 0.7932], ["O", 0.1618, 0.3847, 0.6108], ["P", 0.2482, 0.9528, 0.8541], ["O", 0.5025, 0.671, 0.872], ["O", 0.8401, 0.0653, 0.7978], ["O", 0.3703, 0.7009, 0.6095], ["O", 0.3144, 0.689, 0.7344], ["O", 0.6548, 0.2452, 0.8607], ["O", 0.1376, 0.8168, 0.8667], ["Ho", 0.1576, 0.6529, 0.8887], ["P", 0.2737, 0.2499, 0.6869], ["P", 0.7097, 0.9799, 0.737], ["O", 0.3158, 0.3914, 0.6729], ["Ho", 0.739, 0.7164, 0.6442], ["O", 0.6866, 0.5182, 0.6728], ["P", 0.7846, 0.9093, 0.7905], ["Ho", 0.3431, 0.4945, 0.7187], ["O", 0.491, 0.5125, 0.9622], ["P", 0.0429, 0.7838, 0.9432], ["Ho", 0.9342, 0.1528, 0.6803]]}, "definitions": "The barrier for holes is the channel's valence edge less the insulator's, and that for electrons is the insulator's conduction edge less the channel's. By our own rule, the glass's valence edge passes over one filled level for every 20 anions, which in oxides usually puts it 0.2 to 0.7 eV under the highest, and with nitrogen can put it further. Its conduction edge passes over up to as many empty levels that are spread over fewer than ten atoms.", "run_times": ["r²SCAN and HSE06 on the channel's crystal in our DFT code (4 atoms): 11 s on 16 vCPUs (Intel Xeon).", "melt, quench and vibrations of the glass with PET-MAD, 6 runs (105 atoms): 837 to 3,979 s each on 4 vCPUs (AMD EPYC, Intel Xeon).", "r²SCAN relaxation of the glass in our DFT code, 6 runs (105 atoms): 219 to 714 s each on 16 vCPUs (Intel Xeon).", "levels of the glass in our DFT code, once with HSE06 and twice with dielectric-dependent PBE0, 6 runs (105 atoms): 305 to 453 s each on 16 vCPUs (Intel Xeon).", "melt and quench of the insulator on the channel with PET-MAD, 10 runs (289 atoms): 990 to 1,743 s each on 16 vCPUs (AMD EPYC, Intel Xeon).", "r²SCAN relaxation of the stack in our DFT code, 10 runs (379 atoms): 553 to 1,644 s each on 16 vCPUs (Intel Xeon)."]}